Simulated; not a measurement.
{"formula": "Pb5Zr4TiO15", "space_group": "Cm", "property": "point defect", "of": {"defect": "Bi on Pb's site", "site": ["Pb", "2a", -0.0017, 0, 0.408]}, "method": {"name": "r²SCAN supercell at one k-point, searched from several starting structures in PBEsol, corrected for its size, and set against HSE06's band edges", "program": "VASP 6.6.1, with our DFT code for the band edges and the permittivity, and pydefect 0.10.1 for the correction", "known_error": "Twenty donors' levels were 0.15 eV from measured ones on average, but the seven deeper than 0.1 eV were 0.4 off and the worst 1.4; formation energies were 0.5 eV off for Schottky and Frenkel pairs, nearly all in halides, and a like calculation of neutral oxygen vacancies was 0.8 eV off."}, "notes": ["Spin–orbit coupling is left out, and could move a level in the 6p shell of Bi by half an eV or more, though hardly one in its 6s shell.", "Only the nearest neighbours are listed, so longer bonds may be left out. In such a compound of Pb and Ti, HSE06's gap may be too wide as well as too narrow, and the levels' depths err with it. The edges' error also passes into the formation energies of charged states, and of those with a shallow or localised carrier.", "The remaining notes are on the crystal's structure and ground state.", "In a wide-gap oxide of Ti, V, Nb, Ta, Mo or W, the gap in r²SCAN is typically 0 to 15% below the measured edge of absorption, by our tests.", "With spin–orbit coupling a gap in r²SCAN is usually too narrow, so it needn't be nearer the real one than the gap without."], "caution": "Some of these results are doubtful; see the notes after them.", "values": {"host_band_gap_eV": 3.99, "stable_charges": [1, 0, -3], "transition_levels": [{"charges": "+1/0", "above_valence_band_eV": null, "below_conduction_band_eV": null}, {"charges": "0/-3", "above_valence_band_eV": null, "below_conduction_band_eV": null}], "formation_energy_with_fermi_level_at_valence_band_top_eV": {"+1": -2.15, "0": null, "-1": 4.99, "-2": 8.6, "-3": 11.73}, "formation_energy_with_fermi_level_in_mid_gap_eV": -0.15, "growth_for_these_energies": {"favours_the_defect": "most", "chemical_potentials_from_elements_at_0_K_eV": {"Bi": 0.0, "Pb": -0.34}, "in_equilibrium_with": ["the phases into which the crystal would decompose, in its place", "elemental Bi", "solid PbO from the Materials Project", "solid PbTiO₃ from the Materials Project", "solid Bi₁₂TiO₂₀ from the Materials Project"]}, "unpaired_electrons": {"+1": 0, "0": 1, "-3": 0}, "capture_of_a_carrier": {"charge_before": -3, "captures": "hole", "zero_phonon_line_eV": 3.12, "relaxation_energy_eV": 0.87, "mean_phonon_energy_meV": 41, "huang_rhys_factor": null, "classical_barrier_to_nonradiative_capture_eV": 1.47, "emission_peak_if_radiative_eV": 2.26, "emission_width_at_300_K_eV": 0.55}}, "structure": {"cell": {"a": 5.959, "b": 5.865, "c": 20.567, "beta": 90.74}, "sites": [["Pb", "2a", 0, 0, 0], ["Pb", "2a", 0.0004, 0, 0.204], ["Pb", "2a", -0.0019, 0, 0.7963], ["Pb", "2a", -0.0017, 0, 0.408], ["Pb", "2a", 0.9945, 0, 0.5936], ["Zr", "2a", 0.4425, 0, 0.704], ["Zr", "2a", 0.4457, 0, 0.315], ["Zr", "2a", 0.4443, 0, 0.9077], ["Zr", "2a", 0.4455, 0, 0.1115], ["Ti", "2a", 0.468, 0, 0.5099], ["O", "2a", 0.3956, 0, 0.6049], ["O", "2a", 0.4003, 0, 0.0126], ["O", "2a", 0.4, 0, 0.421], ["O", "2a", 0.3993, 0, 0.8088], ["O", "2a", 0.402, 0, 0.2165], ["O", "4b", 0.1554, 0.2525, 0.5147], ["O", "4b", 0.1613, 0.2368, 0.7122], ["O", "4b", 0.1637, 0.2364, 0.1196], ["O", "4b", 0.1655, 0.2375, 0.3231], ["O", "4b", 0.1624, 0.2363, 0.9157]], "relaxed_in": "r²SCAN", "starting_structure": "a calculated one from the Materials Project"}, "ground_state": {"method": "r²SCAN", "program": "our DFT code", "energy_above_hull_meV_per_atom": 34, "magnetic_order": "none"}, "notes_on_the_results": {"notes": ["Charges from +1 to −3 were calculated, in a supercell of 125 atoms whose images lie 9.3 Å apart. There, at one mean-value k-point, away from Γ, VASP relaxed 21 defect structures with PBEsol, and then, with r²SCAN, the best at each charge that the defect held. A relaxation stops, often at its first step in the second functional, once it is predicted to gain under 4 meV more in the first or 8 meV in the second, and that gain is counted. One that runs out of steps may have up to 50 meV left. The size correction (after Kumagai and Oba) uses a static permittivity of 22 to 62 by axis. Of three sites it is on the one that is lowest at a charge of +1, by 0.25 and 0.31 eV in PBEsol. Its other charges were started only there, and on another site its levels may differ. Of the five sites that Pb has, only three were calculated.", "Aligned by the mean electrostatic potential, HSE06's valence-band top lies 0.44 eV below r²SCAN's, and its conduction-band bottom 0.24 eV above r²SCAN's, whose gap is 3.31 eV with the supercell's settings. These values leave out spin–orbit coupling, which narrows the ground state's gap by 0.20 eV. Unless it is said below, a deep level stays put while those edges move, so its depth changes by that edge's shift.", "The charges' crossing (+1/−3) lies 3.47 eV above the valence-band top.", "At a charge of +1, it has 5 O at 2.18 to 2.52 Å, where Pb had 5 O at 2.41 to 2.80 Å. At a charge of −3, it has 3 O at 2.50 to 2.98 Å and 1 Ti at 2.94 Å, where Pb had 5 O at 2.41 to 2.80 Å (of which 5 O are now 3.14 to 3.38 Å away), and lies 0.6 Å off the site. At a charge of 0 the defect has the localised electron. 82% of its orbital is on one Ti. The Ti's 6 bonds to O, of 1.84 to 2.44 Å, change by between −0.08 and +0.21 Å.", "At a charge of −1 it or the atoms near it can rearrange, but the best such structure that was found misses being stable by 0.41 eV where it comes nearest: it has 4 O at 2.23 to 2.93 Å, where Pb had 5 O at 2.41 to 2.80 Å (of which 2 O are now 3.08 to 3.16 Å away), and lies 0.5 Å off the site.", "These energies put the crystal 34 meV per atom above its competing phases of other formulas, so it is taken as level with them, which narrows the chemical potentials' range or fixes them.", "At a charge of −3 the defect can capture a hole from the valence-band top, which frees 3.12 eV. The atoms then move, by 9.5 amu^½ Å in mass-weighted distance, and give 0.87 eV to phonons, so the emission peaks at 2.26 eV. Of that relaxation, 0.12 eV is the correction for the cell's size, mostly for the ions' polarisation beyond it. The motion and its forces are only those within the cell. By the forces that set off that motion, the phonons' mean energy is 41 meV, and so the Huang–Rhys factor is 21. That makes the band 0.45 eV wide at half its height in the cold, and 0.55 eV at 300 K. The two states' parabolas cross 1.5 eV up, which is the classical barrier to capture without light. Any error in HSE06's gap passes into these energies. This capture is at the level (−2/−3), 3.12 eV above the valence-band top and 0.87 eV below the conduction-band bottom. That isn't among the levels above, since the state at a charge of −2 misses being stable by 0.45 eV where it comes nearest. In that state, with one unpaired electron and 67% of the atoms' spin on one Bi, it has 1 O at 2.37 Å, where Pb had 5 O at 2.41 to 2.80 Å (of which 5 O are now 3.08 to 3.17 Å away), and lies 0.5 Å off the site. Stiff modes rule the phonons' mean energy, and far softer ones the atoms' motion, so that Huang–Rhys factor can't be trusted. The hole is taken from its band's edge, though by this method it first traps itself in this crystal, by perhaps 0.29 eV, which would lower the zero-phonon line by as much. In our tests in GaN, this method's emission peaks were 0.15 to 0.9 eV too low.", "An electron traps itself beside it by 0.84 eV, and in the perfect crystal by 0.76 eV, so the defect hardly binds it, and the energy and levels at a charge of 0 aren't counted.", "These numbers aren't settled, and are only for information. With the Fermi level at the valence-band top, the formation energy came out at 1.00 eV at a charge of 0. A localised carrier's energy is from an orbital of the distorted cell without it, and moves with its band edge from r²SCAN to HSE06. Counted from the valence-band top, the runs put the level (+1/0) at 3.15 eV and the level (0/−3) at 3.57 eV.", "O₂ is taken as no richer than at 1000 K and 1 bar, and all else is at 0 K. With the Fermi level less than 2.15 eV above the valence-band top, or less than 0.09 eV below the conduction-band bottom, its energy is below zero, so it would form until it had pushed the Fermi level back."]}, "run_times": {"this_property": ["Our DFT code, r²SCAN single point (25 atoms, 32 k-points): 38 s on 4 vCPUs (Intel Xeon Platinum 8259CL).", "Our DFT code, HSE06 single point with band energies (25 atoms, 25 k-points, bands at 4 k-points): 3.2 min on 16 vCPUs (AMD EPYC).", "Our DFT code, r²SCAN single point with band energies (25 atoms, 50 k-points, bands at 4 k-points): 32 s on 4 vCPUs (Intel Xeon 6975P-C).", "Our DFT code, r²SCAN DFPT Γ-point phonons, permittivity and Born charges with their ground state (25 atoms, 32 k-points, further k-points of its own for the field's response): 6.8 min on 4 vCPUs (Intel Xeon 6975P-C).", "pydefect, finite-size charge corrections, 33 runs: 2 to 9 s each on 4 vCPUs (AMD EPYC), summing to 2.0 min.", "Its runs, timed or not, include those on the perfect crystal, and any on an element, but not those behind its hull of competing phases."]}}